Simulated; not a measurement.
{"material": "Fm-3m BaF₂(110) on Fm-3m TiN(100)", "what": "A dielectric film's permittivity, and the inverse capacitance of its ideal interface, calculated in r²SCAN+rVV10", "check_against_measurements": "The interface capacitance from this method failed its check against measurements, so it is only an ideal, abrupt interface's and shouldn't be taken for a real device's. On six measured capacitors it did worse than guessing, being about 60 m²/F too low for two of amorphous Al₂O₃, for which sapphire stood in, and from 7 too low to 9 too high for the others. The permittivities were far better than guessing, but also missed the bars that were set beforehand: the static one through a few crystals with soft modes, and the electronic one narrowly.", "cell": {"method": "Both lattices are from r²SCAN+rVV10 in VASP, and the electrode is strained to fit the film. This is the pair's smallest fit, whose faces needn't be those that would grow. The learned potential PET-MAD, with D3's dispersion, relaxed 32 placings and chose the endings and how the two lie. r²SCAN+rVV10 in our DFT code then relaxed the stack to 0.01 eV/Å, within any symmetry that it nearly had, and with the electrode's last 3 Å held where that potential left it. The DFT runs have no spin. It wasn't searched for unstable modes, and nothing tests whether the two would react.", "film": {"bulk_lattice_lengths_A": [6.155, 6.155, 6.155], "atoms": 60, "thickness_between_outer_atoms_A": 20.0, "plane_at_the_interface_before_relaxing": "2 Ba and 4 F"}, "electrode": {"bulk_lattice_lengths_A": [4.233, 4.233, 4.233], "atoms": 60, "thickness_between_outer_atoms_A": 8.6, "plane_at_the_interface_before_relaxing": "6 Ti and 6 N", "strain_in_the_plane": "+2.8% and −3.0%"}, "shortest_distance_across": "2.26 Å, from the electrode's Ti to the film's F"}, "definitions": "The permittivity is along the film's normal. For a film of thickness t, 1/C per area is t/(ε ε₀) plus this one interface's inverse capacitance, and a capacitor's other interface adds its own. t counts from where the film would begin if all its atoms had the density of its middle, and each Å by which that plane is moved into the film adds 11.29/ε m²/F. A negative value only means that the film acts thinner than t. The added oxide thickness is the same quantity in Å of SiO₂. The electrode's imperfect screening is included. A small part of that, the Fermi level's rise within its bands, was worked out from its levels outside the program. Here t counts from 1.60 Å above the electrode's highest atom. Our DFT code's own output counts t from the input's dielectric_boundary, midway between the two sides, and lacks that small part, so it prints another value.", "with_relaxed_ions": {"method": "r²SCAN+rVV10, on 6×2 k-points with 0.15 eV of Gaussian smearing. A charged sheet over the film draws in 3×10¹² holes per cm², and the values come from a straight line through the potential's change in the film. The ions relax in its field, at 0 K, with the film free along its normal and in shear but clamped in its plane. Constant forces cancel those that the first relaxation left. Electrons were tried first, with frozen ions, and gave no value.", "program": "Our DFT code (PAW, 500 eV)", "known_error": "The permittivity was a median of 4% from measurements at room temperature, on 39 crystals, but four of the five measured above 30 came out 18 to 110% too high. The inverse capacitance failed its check, and in trials on about 40 stacks a thicker film, a tighter relaxation or an electrode's finer k-mesh moved it by up to 0.8 m²/F, but for one that then fell into another structure.", "warnings": ["Some of these results are doubtful; see the notes after them."], "errors_from_the_lines_bend_and_any_leak_alone": {"permittivity": 0.2, "inverse_capacitance_m2_per_F": 0.4}, "static_permittivity": 7.47, "inverse_interface_capacitance_m2_per_F": -1.2, "added_oxide_thickness_A": -0.4, "notes_on_the_results": {"warnings": ["The gate stack's results may be inaccurate because the permittivity varies by 2.4% near the middle of the film. Use a thicker film of one material."]}}, "with_frozen_ions": {"method": "r²SCAN+rVV10, on 6×2 k-points with 0.15 eV of Gaussian smearing. A charged sheet over the film draws in 3×10¹² holes per cm², and the values come from a straight line through the potential's change in the film. The ions are frozen. Electrons were tried first, with frozen ions, and gave no value.", "program": "Our DFT code (PAW, 500 eV)", "known_error": "The permittivity was 5% too high on average, against 36 measured crystals. This inverse capacitance wasn't compared with measurements. A k-mesh twice as fine moved it by up to 0.3 m²/F on ten electrodes. VASP repeated it within 0.5 on five of the six stacks that had a value in both codes.", "errors_from_the_lines_bend_and_any_leak_alone": {"permittivity": 0.001, "inverse_capacitance_m2_per_F": 0.04}, "electronic_permittivity": 2.3, "inverse_interface_capacitance_m2_per_F": 3.6, "added_oxide_thickness_A": 1.3}, "bulk_crystal": {"method": "The dielectric response of the film's bulk crystal in r²SCAN+rVV10, along the film's normal, at 0 K and in a fixed cell", "program": "our DFT code", "known_error": "Against measurements, the electronic value was 5% too high on average (41 crystals). The static one was a median of 5% off (43), but up to 60% too high where a mode is soft, and over three times too high in rutile.", "pressure_at_this_lattice_GPa": 0.2, "static_permittivity": 7.33, "electronic_permittivity": 2.3}, "structure": {"about": "As relaxed above. The first 60 atoms are the film's.", "cell_in_the_plane_A": [[4.352, 0.0], [0.0, 12.31]], "symbols": "Ba F F Ba F F Ba F F Ba F F Ba F F Ba F F Ba F F Ba F F Ba F F Ba F F Ba F F Ba F F Ba F F Ba F F Ba F F Ba F F Ba F F Ba F F Ba F F Ba F F Ti N Ti N Ti N Ti N Ti N Ti N Ti N Ti N Ti N Ti N Ti N Ti N Ti N Ti N Ti N Ti N Ti N Ti N Ti N Ti N Ti N Ti N Ti N Ti N Ti N Ti N Ti N Ti N Ti N Ti N", "positions_A": "2.18 3.08 36.75; 0.00 4.51 36.82; 0.00 1.64 36.82; 4.35 0.00 34.76; 2.18 1.55 34.69; 2.18 4.60 34.69; 2.18 3.08 32.49; 4.35 4.62 32.53; 0.00 1.53 32.53; 0.00 0.00 30.35; 2.18 1.54 30.32; 2.18 4.61 30.32; 2.18 3.08 28.13; 0.00 4.61 28.15; 0.00 1.54 28.15; 0.00 0.01 25.98; 2.18 1.55 25.93; 2.18 4.60 25.93; 2.18 3.08 23.72; 0.00 4.59 23.79; 0.00 1.56 23.79; 4.35 0.06 21.63; 2.18 1.62 21.43; 2.18 4.53 21.43; 2.18 3.08 19.13; 0.00 4.59 19.27; 0.00 1.56 19.27; 4.35 12.11 17.39; 2.18 1.26 16.78; 2.18 4.89 16.78; 2.18 9.23 36.75; 0.00 10.67 36.82; 0.00 7.79 36.82; 4.35 6.15 34.76; 2.18 7.70 34.69; 2.18 10.76 34.69; 2.18 9.23 32.50; 4.35 10.77 32.53; 0.00 7.69 32.53; 0.00 6.15 30.35; 2.18 7.69 30.34; 2.18 10.77 30.34; 2.18 9.23 28.17; 0.00 10.78 28.17; 0.00 7.69 28.17; 0.00 6.15 25.98; 2.18 7.68 26.01; 2.18 10.78 26.01; 2.18 9.23 23.84; 0.00 10.79 23.82; 0.00 7.67 23.82; 4.35 6.09 21.63; 2.18 7.60 21.76; 2.18 10.86 21.76; 2.18 9.23 19.64; 0.00 10.76 19.63; 0.00 7.70 19.63; 0.00 6.35 17.39; 2.18 7.65 17.66; 2.18 10.81 17.66; 2.18 9.23 6.19; 0.00 9.23 6.00; 0.00 9.23 8.19; 2.18 9.23 8.18; 2.18 9.23 10.30; 0.00 9.23 10.29; 4.35 9.23 12.39; 2.18 9.23 12.40; 2.18 9.23 14.41; 0.00 9.23 14.58; 2.18 1.02 6.19; 0.00 1.02 6.00; 0.00 1.02 8.19; 2.18 1.02 8.18; 2.18 1.03 10.29; 0.00 1.03 10.30; 0.00 1.02 12.43; 2.18 1.03 12.44; 2.18 1.04 14.54; 0.00 1.02 14.61; 0.00 11.28 6.19; 2.18 11.28 6.00; 2.18 11.28 8.19; 0.00 11.28 8.18; 0.00 11.29 10.28; 2.18 11.28 10.29; 2.18 11.30 12.41; 0.00 11.28 12.37; 0.00 11.26 14.34; 2.18 11.28 14.57; 2.18 5.13 6.19; 0.00 5.13 6.00; 0.00 5.13 8.19; 2.18 5.13 8.18; 2.18 5.13 10.29; 0.00 5.12 10.30; 0.00 5.13 12.43; 2.18 5.12 12.44; 2.18 5.11 14.54; 0.00 5.13 14.61; 0.00 3.08 6.19; 2.18 3.08 6.00; 2.18 3.08 8.19; 0.00 3.08 8.18; 0.00 3.08 10.29; 2.18 3.08 10.30; 2.18 3.08 12.42; 0.00 3.08 12.42; 0.00 3.08 14.42; 2.18 3.08 14.52; 0.00 7.18 6.19; 2.18 7.18 6.00; 2.18 7.18 8.19; 0.00 7.18 8.18; 0.00 7.17 10.28; 2.18 7.18 10.29; 2.18 7.16 12.41; 0.00 7.18 12.37; 0.00 7.20 14.34; 2.18 7.19 14.57"}, "run_times": ["structure search with the learned potential PET-MAD and D3 (120 atoms): 146 s on 16 vCPUs (AMD EPYC).", "r²SCAN+rVV10 relaxation of the stack in our DFT code (120 atoms): 286 s on 16 vCPUs (AMD EPYC).", "r²SCAN+rVV10 gating of the stack with frozen ions in our DFT code, 2 runs (120 atoms): 379 to 530 s each on 16 vCPUs (AMD EPYC).", "r²SCAN+rVV10 gating of the stack with relaxed ions in our DFT code (120 atoms): 766 s on 32 vCPUs (AMD EPYC).", "r²SCAN+rVV10 dielectric response of the bulk crystal in our DFT code (3 atoms): 16 s on 16 vCPUs (AMD EPYC)."]}